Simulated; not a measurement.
{"formula": "Sr5SnSi2", "space_group": "I4/mcm", "property": "plasma frequency and Fermi velocity", "method": {"name": "r²SCAN", "program": "The DFT code and BoltzTraP2 26.3.1", "known_error": "In our tests on 28 metals, its plasma frequencies missed the measured ones by 13% in the median and were mostly too high, most of all in the magnets Fe and FeSn, at 1.7 and 2.6 times the measured."}, "notes": ["BoltzTraP2 interpolated the bands from 278 irreducible k-points. The sums over the Fermi surface are at 300 K, without spin–orbit coupling. The plasma frequency is Drude's, unscreened. All electrons are taken to have one mean free path λ, which isn't calculated. Correlations that make electrons heavier are left out."], "caution": "Some of these results are doubtful; see the notes after them.", "structure": {"cell": {"a": 8.24, "c": 16.078}, "sites": [["Sr", "4c", 0, 0, 0], ["Sr", "16l", 0.1797, 0.6797, 0.1352], ["Sn", "4a", 0, 0, 0.25], ["Si", "8h", 0.3927, 0.8927, 0]], "relaxed_in": "r²SCAN", "starting_structure": "a calculated one from the Alexandria database"}, "values": {"plasma_frequency_eV": 0.67, "rms_fermi_velocity_1e5_m_per_s": 2.03, "resistivity_times_mean_free_path_1e-16_ohm_m2": 240, "lowest_plasma_frequency_eV": 0.34, "highest_plasma_frequency_eV": 0.79, "resistivity_times_mean_free_path_along_best_axis_1e-16_ohm_m2": 173, "resistivity_times_mean_free_path_along_worst_axis_1e-16_ohm_m2": null}, "ground_state": {"method": "r²SCAN", "program": "dft", "energy_above_hull_meV_per_atom": 0, "magnetic_order": "none"}, "notes_on_the_results": {"notes": ["The plasma frequency is 0.79 eV in the ab plane and 0.34 along c, with a root mean square of 0.67. On their own k-mesh, these sums have 0.14 states per eV and atom at the Fermi level.", "The resistivity times λ is 173 × 10⁻¹⁶ Ω m² in the ab plane and 1000 along c, with a harmonic mean of 240. A product of over 999 isn't given as a value, since it is only rough, and the k-mesh's noise can make it far too low.", "In this method it has few carriers, whose number rests on a slight overlap of the bands, so these figures are only rough.", "The remaining notes are on the crystal's structure and ground state.", "The ground state's bands, in r²SCAN, touch or overlap only slightly, and that functional can close a real gap."]}, "run_times": {"this_property": ["r²SCAN single point with band energies, 7 runs (16 atoms, 5×5×5 k-mesh): from 10 s (bands at 20 k-points) to 41 s (bands at 320 k-points) on 16 vCPUs (AMD EPYC), summing to 2.9 min.", "BoltzTraP2, band interpolation and Boltzmann transport, 4 runs (16 atoms, 6 bands): from 2 s (20 irreducible k-points) to 3 s (278 irreducible k-points) on 4 vCPUs (AMD EPYC), summing to 10 s.", "Together these used 47 vCPU-minutes."]}}